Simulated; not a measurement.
{"formula": "YSBr", "space_group": "Pmmn", "property": "one free layer's structure and bands, and the energy to peel it off the crystal", "method": {"name": "r²SCAN+rVV10, with HSE06 for the gap that is marked so", "program": "dft", "known_error": "In our tests its exfoliation energies lay within the wide scatter of measurements for three crystals and 35% under the one measurement for a fourth, the gaps of 11 monolayers were on average a fifth narrower than tunnelling spectra give on a substrate (which itself narrows them), and the ionisation energies of three dichalcogenides were within 0.15 eV of the usual values on a substrate, so that with the narrow gaps their affinities came out 0.4 to 0.6 eV too large, while wide-gap BN's ionisation energy was 1.5 eV too small. Those tests were all without HSE06."}, "notes": ["The layer's values leave out spin–orbit coupling.", "The shortest contact between the crystal's layers is Br–Br.", "The layer was relaxed with about 14 Å of vacuum between its images, keeping its symmetry, and wasn't tested for distortions or unstable vibrations. Its cell is converged to about 0.3% by its stress, with any steps made between relaxations in fixed cells.", "The space group and the ground state are the bulk crystal's, as are the sizes of the errors in the later notes, though their warnings about the method hold for the layer too.", "The remaining notes are on the crystal's structure and ground state.", "The gap in r²SCAN+rVV10 is typically 20 to 30% too narrow, by our tests."], "caution": "Some of these results are doubtful; see the notes after them.", "structure": {"free_layer": {"layer_group_in_its_standard_setting": "pmmn", "cell": {"a": 4.042, "b": 5.343, "gamma": 90.0}, "columns": ["element", "x", "y", "height_Å"], "atoms": [["Y", 0.75, 0.75, -1.151], ["Y", 0.25, 0.25, 1.151], ["S", 0.75, 0.25, -0.698], ["S", 0.25, 0.75, 0.698], ["Br", 0.25, 0.75, -3.104], ["Br", 0.75, 0.25, 3.104]], "relaxed_in": "r²SCAN+rVV10"}, "bulk_crystal": {"origin_choice": 2, "cell": {"a": 4.062, "b": 5.362, "c": 8.009}, "sites": [["Y", "2a", 0.25, 0.25, 0.1416], ["S", "2b", 0.25, 0.75, 0.0882], ["Br", "2b", 0.25, 0.75, 0.6163]], "relaxed_in": "r²SCAN+rVV10", "starting_structure": "a calculated one, made by putting other elements into a structure from the Materials Project or the Crystallography Open Database and relaxing it with the learned potential PET-OMat"}}, "values": {"exfoliation_energy_meV_per_Å2": 12.9, "exfoliation_energy_meV_per_atom": 47, "layer_band_gap_eV": 3.4, "layer_gap_is_direct": true, "layer_valence_top_at": "Γ", "layer_conduction_bottom_at": "Γ", "layer_band_gap_hse06_eV": 4.02, "layer_ionisation_energy_eV": 7.18, "layer_electron_affinity_eV": 3.78, "layer_magnetic_order": "none", "layer_thickness_between_outermost_nuclei_Å": 6.21, "layer_strain_when_freed_percent": {"least": -0.5, "greatest": -0.4}, "layer_spacing_in_the_crystal_Å": 8.01, "shortest_contact_between_layers_Å": 3.84}, "ground_state": {"method": "r²SCAN+rVV10", "program": "dft", "energy_above_hull_meV_per_atom": 0, "magnetic_order": "none"}, "notes_on_the_results": {"notes": ["Where the edges lie is less sure than the gap, since other valleys may come close.", "In HSE06, by the DFT code, at the same positions and without spin–orbit coupling, the layer's gap is 4.02 eV, direct or nearly so. The crystal's gap in HSE06 is 3.85 eV.", "The remaining notes are on the crystal's structure and ground state.", "The crystal's relaxation moved far from the starting structure."]}, "run_times": {"this_property": ["r²SCAN+rVV10 single point, 5 runs (6 atoms): from 5 s to 8 s (both of those: 120 k-points) on 4 vCPUs (AMD EPYC), summing to 33 s.", "r²SCAN+rVV10 relaxation in a fixed cell, 4 runs (6 atoms, 30 k-points, cell with vacuum, 4 steps): 12 to 13 s each on 4 vCPUs (AMD EPYC), summing to 50 s.", "r²SCAN+rVV10 single point with band energies, 2 runs (6 atoms, 30 k-points, cell with vacuum): 9 s (bands at 21 k-points) and 12 s (bands at 51 k-points) on 4 vCPUs (AMD EPYC).", "HSE06 single point with band energies, 2 runs (6 atoms): 10 s (18 k-points, bands at 3 k-points, cell with vacuum) and 11 s (32 k-points, bands at 2 k-points) on 16 vCPUs (AMD EPYC).", "Together these used 13 vCPU-minutes."]}}